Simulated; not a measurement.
{"formula": "TiPtAl", "space_group": "P6_3/mmc", "property": "relaxed structure and formation energy", "method": {"name": "r²SCAN", "program": "dft", "known_error": "On alloys and other crystals with few anions or none in our tests, it missed measured formation enthalpies by 0.05 eV per atom and volumes by 1.5% on average. Its competing phases and elements may have used any of our builds. Put on one zero, their energies agreed within 0.13 meV per atom in nine of ten, but about one magnetic run in fifty ended in another state."}, "notes": ["A learned potential took the relaxation's first steps, and DFT finished it. No distortion of lower symmetry was looked for, except any that an order of spins or orbitals brings, so the crystal may be unstable against one.", "The values with spin–orbit coupling rest on a further run, with no atom moved and the spins started along c. All the others leave it out.", "The hull is built from a list of measured and predicted phases of these elements, in the same method. Most of those were relaxed by a learned potential and then loosely by DFT, which in a few left the potential's cell as it was.", "In our tests the cohesive energies of 22 transition metals missed by 0.4 eV per atom on average, and a compound carries its elements' errors in proportion.", "The states at the Fermi level are averaged over about 0.1 eV.", "A label such as Ti1 counts that element's sites, in the structure's order.", "A crystal with this formula and space group has been made, but this one began from another, predicted structure, and needn't have the same arrangement of atoms.", "The formation energy is relative to ω-Ti (lower in r²SCAN than its usual form), fcc Pt and fcc Al.", "r²SCAN can give a metal moments that are too large, or that the real one lacks, and can choose the wrong order."], "values": {"formation_energy_eV_per_atom": -0.965, "energy_above_hull_meV_per_atom": 29, "cohesive_energy_eV_per_atom": 5.62, "band_gap_eV": 0.0, "states_at_fermi_level_per_eV_per_atom": 0.36, "unenhanced_sommerfeld_coefficient_mJ_per_K2_per_mol_of_atoms": 0.84, "density_g_per_cm3": 9.58, "volume_Å3_per_atom": 15.59, "magnetic_order": "antiferromagnetic", "kind_of_order_is_decided_in_this_method": true, "net_moment_μB_per_formula_unit": 0.0, "formation_energy_with_spin_orbit_eV_per_atom": -0.961, "band_gap_with_spin_orbit_eV": 0.0, "states_at_fermi_level_with_spin_orbit_per_eV_per_atom": 0.36, "dimensions_of_bonding": 3, "is_polar": false, "nearest_neighbours_Å": {"Pt–Al": 2.51, "Ti–Al": 2.77, "Ti–Pt": 2.86}, "neighbours": {"Ti1": "6 Al at 2.77 Å, 2 Ti at 2.89 Å and 6 Pt at 2.90 Å", "Ti2": "6 Pt at 2.86 Å, 2 Ti at 2.89 Å and 6 Al at 3.02 Å", "Pt": "4 Al (3 at 2.51 and 1 at 2.68 Å), 1 Pt at 2.82 Å and 6 Ti (3 at 2.86 and 3 at 2.90 Å)", "Al": "4 Pt (3 at 2.51 and 1 at 2.68 Å) and 6 Ti (3 at 2.77 and 3 at 3.02 Å)"}, "shortest_distances_of_other_pairs_Å": {"Al–Al": 3.4}, "lowest_mixture_of_other_formulas": [{"formula": "Ti8Pt7Al15", "space_group": "Imm2", "share_of_atoms": 0.606, "formation_energy_eV_per_atom": -0.88, "structure_is_by_analogy": true}, {"formula": "TiPt", "space_group": "P2_1/m", "share_of_atoms": 0.343, "formation_energy_eV_per_atom": -1.005, "structure_is_by_analogy": true}, {"formula": "Pt2Al3", "space_group": "P-3m1", "share_of_atoms": 0.051, "formation_energy_eV_per_atom": -1.083, "structure_is_from": "the Materials Project"}], "energy_above_that_mixture_meV_per_atom": -31}, "structure": {"cell": {"a": 4.321, "c": 11.571}, "sites": [["Ti", "2a", 0, 0, 0], ["Ti", "2b", 0, 0, 0.25], ["Pt", "4f", "1/3", "2/3", 0.1283], ["Al", "4f", "1/3", "2/3", 0.6032]], "relaxed_in": "r²SCAN", "before_relaxation": {"source": "a calculated one from the Alexandria database", "space_group": "P6_3/mmc", "cell": {"a": 4.354, "c": 11.512}, "sites": [["Ti", "2a", 0, 0, 0], ["Ti", "2b", 0, 0, 0.25], ["Pt", "4f", "1/3", "2/3", 0.128], ["Al", "4f", "1/3", "2/3", 0.606]]}}, "notes_on_the_results": {"notes": ["The crystal lies 29 meV per atom above another structure of this formula, one built by analogy with a form of HfPtAl, in space group P-62c. That structure has a formation energy of −0.994 eV per atom and 15.8 Å³ per atom, and is listed with 18 atoms in its primitive cell. On its own mesh of k-points, that structure's gap is zero in r²SCAN."]}, "run_times": {"relaxation_and_ground_state": ["The learned potential PET-MAD, first guess at the structure, which DFT may not use (12 atoms): 11 s on 4 vCPUs (AMD EPYC).", "r²SCAN single point, 6 runs (12 atoms): from 5 s (192 k-points, light settings) to 27 s (192 k-points, spin-polarised, light settings) on 4 vCPUs, summing to 96 s.", "r²SCAN single point, 5 runs (spin-polarised): from 14 s (12 atoms, 720 k-points) to 56 s (24 atoms, 96 k-points, light settings) on 16 vCPUs (Intel Xeon), summing to 3.2 min.", "r²SCAN relaxation (12 atoms, 324 k-points, spin-polarised, 5 steps): 21 s on 16 vCPUs (Intel Xeon).", "r²SCAN single point (12 atoms, 192 k-points, spin-polarised, light settings): 44 s on 4 vCPUs (Intel Xeon).", "r²SCAN single point (24 atoms, 96 k-points, spin-polarised, light settings): 46 s on 16 vCPUs (Intel Xeon).", "r²SCAN single point with band energies (24 atoms, 360 k-points, bands at 126 k-points, spin-polarised): 2.0 min on 16 vCPUs (Intel Xeon).", "r²SCAN single point with density of states (24 atoms, 72 k-points, 576-point k-mesh for the density of states, spin-polarised): 49 s on 16 vCPUs (Intel Xeon).", "r²SCAN+SOC single point with density of states (24 atoms, 72 k-points, 576-point k-mesh for the density of states): 3.8 min on 16 vCPUs (Intel Xeon).", "Together these used 3.1 vCPU-hours."]}}